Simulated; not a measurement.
{"formula": "La2MgIr3Sb4", "space_group": "P-4m2", "property": "optical response and colour of a metal", "method": {"name": "r²SCAN", "program": "dft", "known_error": "In our tests on 21 metals, its reflectance near 633 nm missed the measured one by 4 percentage points in the median, but by 19 to 28 in copper, TiN and AuAl₂, and in an earlier test by 38 in VN."}, "notes": ["The spectrum is that of independent particles, without local fields or spin–orbit coupling. The free electrons' damping isn't calculated, but taken as 0.1 eV. The transitions between bands are smeared by 0.1 eV, and their lifetimes, which would smooth peaks and dips, are left out.", "A reflectance is a flat surface's at normal incidence, and the colour is that of its mirror reflection in daylight. They and ε are means over polarisations. The film is free-standing and has that mean ε, and the sunlight is AM1.5G. The sphere is far smaller than the wavelength, and a value for a range is a mean over photon energy.", "r²SCAN misplaces the f levels of La, so the transitions from or to them are unreliable.", "The lowest plasmon is taken as the first energy at which ε₁ rises through zero with an ε₂ under 2, or under 5 if that zero is sharp. The strongest peak of energy loss can lie far higher. Over 8 eV ε₁ often grazes zero, so the plasmon can be many eV wide, and another zero could have counted. Its energy hasn't been tested against measurement."], "values": {"unscreened_plasma_energy_of_free_electrons_eV": 3.78, "least_unscreened_plasma_energy_over_polarisations_eV": 2.63, "polarisation_of_plasmon_and_onset": "across c", "lowest_plasmon_eV": 15.55, "interband_onset_eV": null, "reflectance_percent": {"450 nm": 42, "550 nm": 40, "633 nm": 42, "650 nm": 42}, "permittivity_at_633_nm": {"ε1": 4.3, "ε2": 13}, "interband_ε2": {"0.5 eV": 38, "0.75 eV": 23, "1 eV": 22, "1.25 eV": 16, "1.5 eV": 13, "2 eV": 13, "3 eV": 12, "5 eV": 8.2}, "colour_CIELAB": {"L*": 70, "a*": 1, "b*": -2, "C*": 2}, "sunlight_absorbed_by_an_opaque_piece_percent": 51, "daylight_through_a_10_nm_film_percent": 34, "width_of_hyperbolic_range_eV": 0.0, "absorption_of_a_small_sphere_in_water_um2_per_um3": {"400 to 700 nm": 15, "700 to 1350 nm": 8.5}, "mean_interband_ε2_from_800_to_2500_nm": 21}, "structure": {"cell": {"a": 4.563, "c": 10.902}, "sites": [["La", "2g", 0, 0.5, 0.2569], ["Mg", "1a", 0, 0, 0], ["Ir", "1b", 0.5, 0.5, 0], ["Ir", "2g", 0, 0.5, 0.6174], ["Sb", "1c", 0.5, 0.5, 0.5], ["Sb", "1d", 0, 0, 0.5], ["Sb", "2g", 0, 0.5, 0.8579]], "relaxed_in": "r²SCAN", "starting_structure": "a calculated one from the Alexandria database"}, "ground_state": {"method": "r²SCAN", "program": "dft", "energy_above_hull_meV_per_atom": 71, "magnetic_order": "none"}, "notes_on_the_results": {"notes": ["The free electrons' plasma energy is 3.78 eV (4.2 across c and 2.6 along c). The plasmon is given for light polarised across c, where the crystal conducts best. That polarisation's ε₁ first rises through zero at 1.55 eV, but with an ε₂ of 12 that is too damped to count as a plasmon. The lowest zero that is sharp, or has little loss, is the plasmon at 15.55 eV.", "For light polarised across c, the ε₂ of the transitions between bands is already over 1 at 0.3 eV, the lowest energy that is looked at, so no onset is given. A clear window, in which it stays under 1 just above the plasmon, is looked for only where the plasmon lies under 5 eV.", "At 633 nm, depending on the polarisation, it reflects 40% across c and 45% along c, a contrast of 4 points by the unrounded values.", "The absorption of a small sphere of it in water has no strong, clear peak between 0.5 and 5 eV, but rises to 47 μm² per μm³ by 5 eV. The sphere's plasmon needs ε₁ near −3.5 and a small ε₂.", "From 1.16 eV to 1.54 eV, ε₁ is negative for one polarisation and positive for another, and that is the widest of several such stretches. But to count as hyperbolic it has to be larger in size than ε₂ in both, and no such range is 0.05 eV wide. Within that stretch it comes nearest at 1.37 eV, where ε is −3.0 + 14i across c and 3.5 + 16i along c."]}, "run_times": {"this_property": ["r²SCAN single point with independent-particle optics (10 atoms, 256 k-points, 128-point k-mesh for the optics, 176 bands, k·p interpolation between the k-points): 1.9 min on 4 vCPUs (AMD EPYC)."]}}